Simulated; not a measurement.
{"formula": "WSe2", "space_group": "P6_3/mmc", "property": "each d shell's own U and V, and the gap and moments with them", "method": {"name": "linear response for U and V in r²SCAN, starting from the crystal as relaxed in r²SCAN+rVV10", "program": "dft", "settings": {"element": "W"}, "run_in": "r²SCAN+U+V", "as_run": ["The DFT code calculated U and V by linear response in r²SCAN, without spin and with no atom moved, and repeated that until they were self-consistent."], "by_quantity": ["band gap: r²SCAN with its own U and V"], "in_general": "U, the repulsion within a d shell, and V, that with the ligands' p shells, come from their occupations' response to shifted levels, self-consistently in r²SCAN, on the ground state's structure and magnetic order. A U belongs to its functional and orbitals, here the 2+ ions'. Gaps missed measured ones by 0.4 eV on average in chlorides, bromides and chalcogenides, and 1 in oxides. MnF₂'s is over 3 eV too narrow. The DFT code calculates the states, their responses and each U and V. Our own scripts take means, gaps and orbitals' shares from its outputs, and the middle of any V that it gives only as a range.", "caveats": ["U and V are calculated, but the orbitals on which they act were chosen here partly for giving gaps nearer to some measured ones, perhaps including this crystal's."]}, "notes": ["The DFT code calculated U and V by linear response in r²SCAN, without spin and with no atom moved, and repeated that until they were self-consistent."], "values": {"mean_U_by_linear_response_in_r²SCAN_in_eV": 3.46, "mean_V_to_the_ligands_by_linear_response_in_r²SCAN_in_eV": 0.4, "band_gap_by_r²SCAN+U+V_in_eV": 1.36, "band_gap_by_r²SCAN+U_with_its_own_U_and_no_V_in_eV": 1.27, "largest_moment_of_an_atom_by_r²SCAN+U+V_in_μB": 0}, "structure": {"cell": {"a": 3.3, "c": 13.149}, "sites": [["W", "2c", "1/3", "2/3", 0.25], ["Se", "4f", "1/3", "2/3", 0.6233]], "relaxed_in": "r²SCAN+rVV10", "starting_structure": "a measured one from the Crystallography Open Database"}, "notes_on_the_results": {"notes": ["U: W 3.46 eV. V: W–Se 0.40 eV at 2.53 Å.", "Raising the d levels of one W atom drives electrons out of its shell at 0.900 per eV with the potential held, and at 0.229 once the other electrons have responded. U is roughly the difference of those two rates' reciprocals.", "Occupations of the natural d orbitals, out of 1: W, 4.72 electrons, 0.56, 0.47 × 2, 0.43 × 2 of each spin.", "Band gap: U and V give 1.36 eV, the same U alone gives 1.27 eV, and plain r²SCAN gives 1.14 eV.", "Within 0.3 eV of the k-mesh's band edges, the valence band is 69% W d and 23% Se p, and the conduction band 62% W d and 30% Se p. Here d is counted on the 2+ ions' orbitals."]}, "run_times": {"this_calculation": ["r²SCAN+U+V self-consistent Hubbard parameters by DFPT with ground states and bands (6 atoms, 16 k-points, 16-point q-mesh): 71 s on 4 vCPUs (AMD EPYC)."]}}